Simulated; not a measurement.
{"formula": "USI3", "space_group": "Imma", "property": "orbital make-up of the electronic states", "method": {"name": "r²SCAN+rVV10, with Löwdin's projections of the states", "program": "our DFT code", "known_error": "In our tests on 61 crystals, our DFT code and VASP agreed within 0.05 eV on a centre and 1 point on a share nine times in ten, but another choice of orbitals often changes a share by 10 to 60% of itself, and typically moves a centre by 0.1 eV, or by 0.3 for an early metal's d and 0.7 for a metal's p."}, "notes": ["Our DFT code projects the states on free atoms' orbitals, made orthogonal by Löwdin's method, and our own script averages over energy, so counts and shares are approximate.", "A shell's centre is the mean energy of the middle 80% of its filled states, over all its element's atoms, and its marks are the means around their 10% and 90% points. Its count includes its share of the bonds, so a formally empty shell has one too.", "Energies are from the valence-band top, and states are counted down to −12 eV, or −17 for U 6d, S 3p and I 5p. A shell may have gaps between its marks, so its centre is a mean and needn't be a level. Weight in a distant band can pull a mark far out, and the centre too.", "In reality the 5f states of U are much changed by spin–orbit coupling and by correlation, which are left out, so their figures are only a rough guide.", "The shares of the highest filled and the lowest empty state are means over any states that are degenerate with them. Those within 0.3 eV can differ, since a flatter band nearby can outweigh that state.", "The rest of the states lies in shells that aren't named, such as most elements' outer s, or in no orbital, as between the atoms. Most metals' empty p shells aren't projected on, so their neighbours' counts and shares take in part of that weight.", "The d shell of U is wide enough to take in part of the neighbours' states, so its weight in the filled states can be too high.", "These states are calculated without spin–orbit coupling, which would split I 5p.", "The remaining notes are on the crystal's structure and ground state.", "A partly filled 5f shell has several states in r²SCAN, and a calculation can end in one that is up to 0.1 eV per atom above the lowest, with another gap and another ranking of the magnetic orders.", "The ground state's moments on uranium are the spins alone, without the orbital moments that spin–orbit coupling brings. The real moments on uranium, and their order, may be quite different, or they may vanish.", "r²SCAN puts the filled 5f levels of uranium too high and the empty ones too low, so the real gap may be much wider than r²SCAN's, as it was by 1.5 to 2 eV in our tests of three dioxides.", "The ground state leaves out spin–orbit coupling, which may narrow its gap.", "r²SCAN+rVV10 can choose the wrong magnetic order, or give one to a crystal that really has none."], "values": {"filled_shells": {"U 6d": {"electrons_per_atom": 2.6, "centre_eV": null, "lower_mark_eV": null, "upper_mark_eV": -1.2}, "U 5f": {"electrons_per_atom": 2.8, "centre_eV": -0.8, "lower_mark_eV": -1.9, "upper_mark_eV": -0.2}, "S 3p": {"electrons_per_atom": 4.2, "centre_eV": -1.92, "lower_mark_eV": -3.2, "upper_mark_eV": -0.7}, "I 5p": {"electrons_per_atom": 5.1, "centre_eV": -1.51, "lower_mark_eV": -2.9, "upper_mark_eV": -0.3}}, "shares_within_0.3_eV_of_the_valence_band_top_percent": {"I 5p": 55, "U 5f": 35, "S 3p": 7, "U 6d": 2}, "shares_within_0.3_eV_of_the_conduction_band_bottom_percent": {"U 5f": 83, "I 5p": 8, "S 3p": 5, "U 6d": 2, "the rest": 2}, "shares_of_the_highest_filled_state_percent": {"I 5p": 83, "S 3p": 14, "U 6d": 2}, "shares_of_the_lowest_empty_state_percent": {"U 5f": 79, "I 5p": 8, "U 6d": 6, "S 3p": 4, "the rest": 3}}, "structure": {"cell": {"a": 8.315, "b": 11.707, "c": 8.303}, "sites": [["U", "4c", 0.25, 0.25, 0.25], ["S", "4e", 0, 0.25, 0.0705], ["I", "4e", 0, 0.25, 0.5204], ["I", "8g", 0.25, 0.0044, 0.25]], "relaxed_in": "r²SCAN+rVV10", "starting_structure": "a calculated one from the Alexandria database"}, "ground_state": {"method": "r²SCAN+rVV10", "program": "our DFT code", "energy_above_hull_meV_per_atom": null, "magnetic_order": "antiferromagnetic", "kind_of_order_is_decided_in_this_method": null}, "notes_on_the_results": {"notes": ["Part of U 6d lies far down, among the s bands, which pull its lower mark down to −11.8 eV, and can pull its centre too, which comes out at −3.70 eV, so neither is given as a value.", "The remaining notes are on the crystal's structure and ground state.", "The gap can differ in other magnetic orders that lie close in energy.", "The f electrons can settle in several states here, and a plain start needn't reach the lowest. So after a first relaxation and search of the magnetic orders, our DFT code searched for it, on coarse settings and with no symmetry imposed. The r²SCAN+rVV10 structure and order were then found again, starting from that search's orbitals. A lower state may still exist, as in a larger cell. The crystal isn't compared with competing phases, since their orbitals weren't searched in that way. The ground state wasn't run with spin–orbit coupling."]}, "run_times": {"this_property": ["Our DFT code, r²SCAN+rVV10 single point with density of states (20 atoms, 48 k-points, 245-point k-mesh for the density of states, spin-polarised): 7.0 min on 16 vCPUs (Intel Xeon)."]}}